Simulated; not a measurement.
{"material": "amorphous SiO₂/largely crystalline HfO₂ with an oxide layer of 50% Lu and 50% Nb, at 3.6×10¹⁴ cations/cm²", "family": "thinner and thicker dipole layers between amorphous silica and largely crystalline hafnia", "design": {"dopant": "Lu", "codopant": "Nb", "share": 50, "cations": 4}, "added_cations_1e14_per_cm2": {"Lu": 1.81, "Nb": 1.81}, "method": "Learned potentials made this structure. NEP89 quenched the two films, and PET-MAD relaxed them, and then, with every mass set to 25 u, melted the middle of the stack at 5000 K, held it at 3200 K for 4.5 ps, cooled it to 1400 K in 9 ps and then to 100 K, and relaxed it. r²SCAN at 500 eV (PAW, Γ point, dipole correction) then relaxed it for up to 12 steps, towards 0.12 eV/Å. Atoms tagged 0 stayed where the potentials put them, and those tagged 2 moved as one body. The undoped stacks' and crystalline oxides' values were calculated beforehand in the DFT code, with the same PAW files. A threshold shift is the vacuum step of a blank, which is the same stack with a layer of HfO₂, less this stack's. The blank's layer has as many cations as this one. What HSE06 adds to the blank is taken from a blank with eight. No cell was tested for whether bonds still join the silica to the hafnia.", "check_against_measurements": "At this dose the method failed its check. With La, Al and Y, mean shifts from the blank were 0.165 V off, where predicting no shift gives 0.166, though the three came out in the measured order. From the stack with no layer, which wasn't the check's zero, they were 0.05 V off. The measured values were interpolated or scaled from other doses, and the other elements and quantities are unchecked at this one. No measured shift was compared for Lu. No measured shift was compared for Nb.", "limits": "There is no silicon channel, gate metal or fixed charge, and the layer was put at the interface by hand. The potentials have no explicit long-range electrostatics. PET-MAD's energies favour large dipoles more than r²SCAN's do, so it probably exaggerates differences between layers. The slab's free faces can set its gap. The melt's height is fixed by an assumed volume for each oxide, which the added thickness mostly repeats.", "note": "This is one small glass. Its step scatters from glass to glass by 0.6 to 1.2 V, depending on the layer, so only the mean of many is a prediction. A state's shares are as the DFT code divides it among the atoms, and another division would give other shares.", "zero_of_the_shifts": "The blank only adds HfO₂ to HfO₂, which should shift nothing, yet its vacuum step lies 0.21 ± 0.05 V from that of the stack with no layer, for an unknown cause. So the zero of these shifts is unsure by about that much, and those from the blank were mostly more negative than the measured ones. This layer's mean shift is negative from the blank and positive from the stack with no layer, so the calculation doesn't show which way it moves a threshold.", "threshold_shift_of_all_cells_V": {"mean": -0.045, "standard_error": 0.076, "cells": 127, "mean_from_the_stack_with_no_layer": 0.175}, "r2SCAN": {"vacuum_step_hafnia_less_silica_eV": -1.769, "slab_gap_eV": 2.936, "highest_filled_state_shares": {"O": 0.94, "Si": 0.03, "Hf": 0.0, "Nb": 0.0, "Lu": 0.02}, "lowest_empty_state_shares": {"O": 0.32, "Si": 0.0, "Hf": 0.06, "Nb": 0.61, "Lu": 0.0}, "threshold_shift_V": 0.581, "largest_force_left_eV_per_angstrom": 0.787, "dopants": {"Lu": {"effective_coordination_number": 5.48, "oxygen_bond_angstrom": 2.223, "share_of_its_oxygens_on_Si": 0.42, "share_of_its_oxygens_on_Hf": 0.67}, "Nb": {"effective_coordination_number": 5.69, "oxygen_bond_angstrom": 1.987, "share_of_its_oxygens_on_Si": 0.33, "share_of_its_oxygens_on_Hf": 0.67}}, "Si_O_Si_bridges": 40, "oxygens_on_one_Si": 17, "O_O_bonds": 0}, "structure_from_the_learned_potentials": {"cell_angstrom": [10.5, 10.5, 28.0], "elements": "O O O O O O Si O O O O O Si Si O O Si O O Si O O Si Si O O O Si O Si Si O O O O O Si O O O Si O O Si Si Si O Si Si Si Si Si O O Si Si O O O O O Si O O Si O O O O O O O Hf O Hf Hf O Hf Hf Hf O Hf O O O O O O O Hf Hf O Hf Hf O O O O Hf O O O Hf O O O O Hf O O O O O Hf O O O Hf Hf Hf O Hf O O O Hf Hf O O O O O O O O O O Hf Hf O O O Hf O Nb O Lu O O O Nb Lu O O O O", "tags": "110111010000111101000011111101010110011010100010111110011111100110000001211121212222122121212111212211212112111221112111122221221122122221211122111111111111", "positions_angstrom": [[6.533, 3.648, 11.283], [5.732, 2.502, 13.631], [5.738, 10.232, 6.337], [7.157, 1.257, 11.812], [2.71, 7.708, 17.012], [5.158, 1.808, 9.999], [6.43, 6.566, 7.566], [1.651, 5.727, 11.231], [1.25, 0.537, 7.451], [0.655, 1.933, 5.33], [3.642, 8.702, 6.776], [6.142, 5.999, 9.087], [2.789, 4.525, 11.634], [4.821, 6.333, 10.007], [10.055, 1.363, 9.143], [4.402, 1.106, 15.512], [0.728, 7.141, 7.967], [2.334, 1.844, 9.44], [9.621, 7.134, 5.42], [8.644, 1.46, 8.305], [10.139, 5.967, 7.724], [3.02, 0.403, 5.658], [5.128, 5.502, 18.203], [1.564, 2.076, 12.893], [6.056, 7.605, 13.875], [4.006, 3.386, 11.985], [3.617, 10.372, 10.754], [1.646, 5.512, 14.117], [0.461, 9.756, 5.225], [6.189, 6.505, 12.725], [0.999, 1.764, 8.487], [2.067, 8.448, 11.707], [2.16, 6.698, 7.314], [0.855, 7.502, 9.538], [3.846, 5.133, 10.408], [4.944, 6.432, 6.851], [1.363, 0.512, 5.834], [7.67, 2.308, 9.308], [2.817, 2.198, 13.956], [7.773, 0.113, 8.079], [3.774, 1.037, 9.638], [8.379, 9.39, 5.908], [1.628, 3.287, 11.804], [7.14, 9.61, 6.965], [4.124, 10.233, 6.715], [3.674, 7.267, 7.486], [2.921, 5.178, 13.216], [10.28, 2.947, 6.315], [1.14, 7.226, 11.102], [2.718, 9.905, 12.007], [3.712, 10.193, 14.948], [6.646, 2.192, 10.549], [0.15, 4.957, 13.674], [0.056, 8.493, 7.371], [9.87, 8.713, 5.918], [7.088, 1.52, 13.46], [2.149, 10.165, 15.53], [10.279, 7.264, 12.039], [1.222, 7.044, 14.395], [7.815, 6.3, 12.537], [0.332, 2.104, 13.895], [9.252, 5.818, 6.368], [8.962, 2.128, 6.853], [5.445, 6.978, 11.377], [5.465, 3.674, 12.507], [9.746, 4.379, 5.724], [3.961, 7.389, 9.081], [6.796, 8.162, 7.629], [7.65, 5.815, 6.773], [4.055, 0.388, 8.208], [0.745, 3.134, 7.63], [8.204, 2.377, 14.201], [5.128, 6.747, 21.245], [6.965, 0.055, 14.17], [6.807, 8.848, 15.137], [8.584, 5.881, 17.201], [5.127, 2.863, 22.718], [6.97, 8.458, 18.584], [3.377, 4.159, 22.348], [1.478, 0.732, 17.302], [1.628, 2.863, 22.721], [6.879, 9.41, 22.346], [10.378, 0.38, 20.96], [6.877, 2.909, 20.764], [3.425, 0.213, 17.76], [5.13, 8.115, 22.716], [5.127, 0.055, 22.77], [1.473, 9.676, 18.78], [3.376, 2.908, 20.763], [1.693, 5.933, 17.368], [3.378, 9.409, 22.346], [8.631, 9.618, 18.913], [6.875, 4.159, 22.348], [10.388, 3.354, 18.641], [4.849, 9.302, 15.745], [1.694, 4.4, 18.811], [3.378, 0.381, 20.956], [4.798, 2.808, 17.135], [8.626, 6.745, 21.246], [10.381, 8.16, 20.76], [10.262, 9.99, 16.946], [8.661, 1.83, 19.167], [10.378, 9.407, 22.347], [1.569, 1.854, 19.084], [3.379, 5.632, 20.959], [8.545, 4.289, 18.632], [5.267, 1.631, 19.121], [1.627, 6.745, 21.244], [10.172, 2.05, 17.033], [10.398, 4.76, 17.085], [5.228, 9.492, 18.628], [8.628, 8.114, 22.717], [8.627, 0.056, 22.775], [6.782, 3.224, 18.644], [7.072, 1.924, 17.119], [2.128, 4.817, 15.525], [10.378, 2.907, 20.766], [8.642, 0.685, 17.556], [10.353, 8.449, 18.693], [3.327, 3.175, 18.635], [1.611, 0.56, 12.247], [5.129, 1.496, 21.246], [3.379, 8.158, 20.761], [1.627, 5.305, 22.771], [5.127, 5.305, 22.773], [3.615, 3.15, 15.384], [1.627, 1.495, 21.248], [8.629, 2.864, 22.721], [8.673, 5.538, 15.193], [5.078, 4.301, 19.325], [8.624, 5.305, 22.774], [6.876, 5.631, 20.958], [1.544, 7.074, 19.15], [6.881, 8.16, 20.76], [1.627, 8.114, 22.715], [6.88, 0.383, 20.958], [1.628, 0.054, 22.773], [3.262, 8.701, 18.609], [10.376, 4.159, 22.35], [3.724, 5.166, 17.46], [5.183, 6.959, 18.936], [8.629, 7.028, 19.043], [8.63, 1.496, 21.249], [10.375, 5.631, 20.96], [5.274, 0.685, 17.324], [2.354, 2.535, 16.787], [0.524, 8.679, 15.378], [6.519, 5.09, 17.457], [7.342, 7.569, 16.793], [3.637, 9.82, 13.38], [9.349, 6.56, 13.551], [9.761, 3.392, 15.016], [9.027, 8.214, 14.487], [10.42, 7.285, 17.016], [5.643, 5.086, 13.285], [6.983, 10.036, 17.004]]}, "structure_after_r2SCAN": {"cell_angstrom": [10.5, 10.5, 28.0], "elements": "O O O O O O Si O O O O O Si Si O O Si O O Si O O Si Si O O O Si O Si Si O O O O O Si O O O Si O O Si Si Si O Si Si Si Si Si O O Si Si O O O O O Si O O Si O O O O O O O Hf O Hf Hf O Hf Hf Hf O Hf O O O O O O O Hf Hf O Hf Hf O O O O Hf O O O Hf O O O O Hf O O O O O Hf O O O Hf Hf Hf O Hf O O O Hf Hf O O O O O O O O O O Hf Hf O O O Hf O Nb O Lu O O O Nb Lu O O O O", "tags": "110111010000111101000011111101010110011010100010111110011111100110000001211121212222122121212111212211212112111221112111122221221122122221211122111111111111", "positions_angstrom": [[6.431, 3.756, 11.191], [5.887, 2.595, 13.558], [5.738, 10.232, 6.337], [7.342, 1.456, 11.796], [1.99, 8.295, 16.689], [5.187, 1.836, 10.015], [6.43, 6.566, 7.566], [1.744, 6.192, 11.79], [1.25, 0.537, 7.451], [0.655, 1.933, 5.33], [3.642, 8.702, 6.776], [6.142, 5.999, 9.087], [2.784, 4.672, 11.679], [4.76, 6.3, 9.966], [10.057, 1.354, 9.144], [3.952, 1.564, 15.245], [0.728, 7.141, 7.967], [2.37, 1.949, 9.362], [9.621, 7.134, 5.42], [8.644, 1.46, 8.305], [10.139, 5.967, 7.724], [3.02, 0.403, 5.658], [4.542, 6.049, 17.862], [1.08, 2.444, 12.538], [5.514, 7.634, 13.87], [3.934, 3.485, 12.111], [3.484, 10.536, 10.735], [1.364, 5.868, 13.741], [0.461, 9.756, 5.225], [5.9, 6.605, 12.725], [0.999, 1.764, 8.487], [1.657, 8.867, 11.574], [2.16, 6.698, 7.314], [0.938, 7.366, 9.535], [3.653, 5.165, 10.342], [4.944, 6.432, 6.851], [1.363, 0.512, 5.834], [7.679, 2.361, 9.266], [2.098, 2.484, 13.824], [7.773, 0.113, 8.079], [3.786, 1.124, 9.594], [8.379, 9.39, 5.908], [1.522, 3.638, 11.498], [7.14, 9.61, 6.965], [4.124, 10.233, 6.715], [3.674, 7.267, 7.486], [2.818, 5.138, 13.396], [10.28, 2.947, 6.315], [0.969, 7.476, 11.13], [2.358, 10.278, 11.842], [3.15, 10.696, 14.774], [6.681, 2.281, 10.529], [-0.172, 5.318, 13.377], [0.056, 8.493, 7.371], [9.87, 8.713, 5.918], [7.076, 1.478, 13.443], [1.595, 10.727, 15.282], [9.977, 7.46, 11.755], [1.04, 7.406, 14.113], [7.481, 6.608, 12.382], [-0.36, 2.708, 13.15], [9.252, 5.818, 6.368], [8.962, 2.128, 6.853], [5.145, 6.985, 11.367], [5.459, 3.728, 12.494], [9.746, 4.379, 5.724], [3.961, 7.389, 9.081], [6.796, 8.162, 7.629], [7.65, 5.815, 6.773], [4.055, 0.388, 8.208], [0.745, 3.134, 7.63], [8.082, 1.885, 14.717], [4.567, 7.275, 20.936], [6.563, -0.023, 13.778], [6.01, 9.106, 15.003], [8.063, 6.31, 16.894], [4.566, 3.391, 22.41], [6.47, 8.987, 18.311], [2.817, 4.687, 22.04], [0.936, 1.179, 17.089], [1.067, 3.391, 22.412], [6.318, 9.938, 22.037], [9.817, 0.908, 20.651], [6.317, 3.437, 20.455], [2.881, 0.689, 17.51], [4.57, 8.643, 22.408], [4.567, 0.583, 22.462], [0.932, 10.17, 18.587], [2.815, 3.436, 20.455], [1.13, 6.367, 17.074], [2.817, 9.937, 22.037], [8.096, 10.142, 18.502], [6.315, 4.687, 22.04], [9.836, 3.799, 18.372], [4.155, 9.688, 15.602], [1.175, 4.893, 18.541], [2.817, 0.909, 20.648], [4.232, 3.373, 16.816], [8.065, 7.273, 20.938], [9.82, 8.687, 20.451], [9.785, 10.402, 16.65], [8.2, 2.277, 18.782], [9.817, 9.935, 22.039], [1.017, 2.35, 18.827], [2.818, 6.16, 20.651], [7.973, 4.768, 18.33], [4.636, 2.205, 18.836], [1.067, 7.273, 20.935], [9.738, 2.526, 16.723], [9.865, 5.203, 16.87], [4.726, 10.044, 18.393], [8.068, 8.642, 22.409], [8.067, 0.584, 22.467], [6.178, 3.777, 18.341], [6.429, 2.386, 16.923], [1.446, 5.137, 15.271], [9.818, 3.435, 20.458], [8.115, 1.207, 17.038], [9.811, 8.942, 18.371], [2.774, 3.658, 18.336], [1.244, 0.945, 11.912], [4.568, 2.024, 20.937], [2.818, 8.686, 20.453], [1.067, 5.833, 22.463], [4.567, 5.833, 22.464], [3.001, 3.624, 15.091], [1.067, 2.023, 20.939], [8.068, 3.392, 22.412], [8.254, 5.744, 14.918], [4.48, 4.866, 19.004], [8.063, 5.833, 22.466], [6.316, 6.159, 20.65], [1.021, 7.564, 18.849], [6.321, 8.688, 20.452], [1.067, 8.641, 22.406], [6.32, 0.911, 20.65], [1.068, 0.582, 22.465], [2.721, 9.193, 18.313], [9.816, 4.687, 22.042], [3.168, 5.768, 17.068], [4.586, 7.504, 18.608], [8.074, 7.534, 18.765], [8.069, 2.024, 20.941], [9.815, 6.159, 20.652], [4.747, 1.18, 17.082], [1.812, 2.979, 16.56], [0.272, 8.971, 15.217], [5.958, 5.621, 17.166], [6.837, 8.026, 16.535], [3.174, 10.216, 13.253], [9.046, 6.882, 13.324], [9.458, 3.76, 14.78], [8.876, 8.455, 14.256], [9.838, 7.671, 16.761], [5.561, 5.133, 13.288], [6.394, 10.516, 16.646]]}, "run_times": ["melt and quench of 2 cells with the learned potential PET-MAD, 64 runs (156 atoms): 2,317 to 8,830 s each on 4 vCPUs (AMD EPYC, Intel Xeon).", "r²SCAN relaxation, 128 runs (156 atoms): 82 to 700 s each on 16 vCPUs (AMD EPYC, Intel Xeon).", "HSE06 single point, 4 runs (156 atoms): 394 to 645 s each on 16 vCPUs (AMD EPYC, Intel Xeon)."]}